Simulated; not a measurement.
{"formula": "MoTeO6", "space_group": "R-3", "property": "point defect", "of": {"defect": "Mo vacancy"}, "method": {"name": "r²SCAN supercell at one k-point, searched from several starting structures in PBEsol, corrected for its size, and set against HSE06's band edges", "program": "VASP 6.6.1, with our DFT code for the band edges and the permittivity, and pydefect 0.10.1 for the correction"}, "notes": ["Charges from +4 to −6 were calculated, in a supercell of 64 atoms whose images lie 10.1 Å apart. There, at one mean-value k-point, away from Γ, VASP relaxed 86 defect structures with PBEsol, and then, with r²SCAN, the best at each charge that the defect held. A relaxation stops, often at its first step in the second functional, once it is predicted to gain under 4 meV more in the first or 8 meV in the second, and that gain is counted. One that runs out of steps may have up to 50 meV left. The size correction (after Kumagai and Oba) uses a static permittivity of 50 to 61 by axis.", "At a charge of −4 or above, the vacancy's holes can bond the anions around it in many ways. So further starting structures brought those anions together, or moved one towards the empty site. The most promising new structures, if any, were also relaxed in r²SCAN, and count where it finds them clearly lower. A still lower one isn't ruled out.", "The remaining notes are on the crystal's structure and ground state.", "The gap in r²SCAN is typically 20 to 30% too narrow, by our tests."], "caution": "Some of these results are doubtful; see the notes after them.", "structure": {"cell": {"a": 5.05, "c": 13.12}, "sites": [["Mo", "3a", 0, 0, 0], ["Te", "3b", 0, 0, 0.5], ["O", "18f", -0.0002, 0.3927, 0.2506]], "relaxed_in": "r²SCAN", "starting_structure": "a calculated one from the Alexandria database"}, "values": {"host_band_gap_eV": 2.87, "stable_charges": null, "transition_levels": [{"charges": "+4/+2", "above_valence_band_eV": null, "below_conduction_band_eV": null}, {"charges": "+2/+1", "above_valence_band_eV": null, "below_conduction_band_eV": null}, {"charges": "+1/0", "above_valence_band_eV": null, "below_conduction_band_eV": null}], "formation_energy_with_fermi_level_at_valence_band_top_eV": {"+4": -0.4, "+3": 1.58, "+2": null, "+1": 5.15, "0": null, "-4": 16.74}, "formation_energy_with_fermi_level_in_mid_gap_eV": null, "growth_for_these_energies": {"chemical_potentials_from_elements_at_0_K_eV": {"Mo": -6.94}, "in_equilibrium_with": ["the phases into which the crystal would decompose, in its place", "solid MoO₃ from the Materials Project", "solid TeO₃ from the Materials Project", "solid Te₂O₅ from the Materials Project"]}, "unpaired_electrons": {"+4": 2, "+2": 0, "+1": 1}}, "ground_state": {"method": "r²SCAN", "program": "our DFT code", "energy_above_hull_meV_per_atom": 56, "magnetic_order": "none"}, "notes_on_the_results": {"notes": ["Aligned by the mean electrostatic potential, HSE06's valence-band top lies 0.76 eV below r²SCAN's, and its conduction-band bottom 0.16 eV above r²SCAN's, whose gap is 1.95 eV with the supercell's settings. These values leave out spin–orbit coupling, which hardly changes the ground state's gap. Unless it is said below, a deep level stays put while those edges move, so its depth changes by that edge's shift.", "The level (+1/0) isn't given: a further electron may well be held like the one before it, but this method can't show how deeply. Whatever that state's energy, the charges +1 and −1 cross 2.40 eV above the valence-band top and 0.47 eV below the conduction-band bottom, so the donor level is at least that deep.", "At a charge of −4, one O atom nearby moves 1.6 Å, and then has 2 O at 1.39 to 1.52 Å. At a charge of +1, with one unpaired electron and 69% of the atoms' spin on four O, one O atom nearby moves 1.8 Å, and then has 2 O at 1.37 to 1.46 Å, while one other O atom moves 1.8 Å, and 6 atoms have between them formed 4 O–O bonds of 1.36 to 1.47 Å. At a charge of +4, with two unpaired electrons and 80% of the atoms' spin on four O, one O atom nearby moves 1.9 Å, and then has 2 O at 1.36 Å, while one other O atom moves 1.8 Å, and 6 atoms have between them formed 4 O–O bonds of 1.36 Å.", "At a charge of −2 it or the atoms near it can rearrange, but the best such structure that was found misses being stable by 0.35 eV where it comes nearest: one O atom nearby moves 1.9 Å, into the empty site, and then has 2 O at 1.40 to 1.47 Å, while one other O atom moves 1.3 Å, and 4 atoms have between them formed 3 O–O bonds of 1.40 to 1.47 Å.", "By these energies the crystal can't form from O₂ at 1000 K and 1 bar (−1.10 eV for O), so, of the growths that its competing phases allow, the one that needs the least of that gas is taken, whether or not it is the best. These energies put the crystal 56 meV per atom above its competing phases of other formulas, so it is taken as level with them, which narrows the chemical potentials' range or fixes them.", "The following capture's numbers are only for information, and aren't settled, since the energy of one of its two charges isn't. At a charge of +1 the defect can capture a hole from the valence-band top, which frees 1.74 eV. The atoms then move, by 6.6 amu^½ Å in mass-weighted distance, and give 0.93 eV to phonons, so the emission peaks at 0.81 eV. Of that relaxation, 0.48 eV is the correction for the cell's size, mostly for the ions' polarisation beyond it. The motion and its forces are only those within the cell. By the forces that set off that motion, the phonons' mean energy is 49 meV, and so the Huang–Rhys factor is 19. That makes the band 0.50 eV wide at half its height in the cold, and 0.58 eV at 300 K. The two states' parabolas cross 0.18 eV up, which is the classical barrier to capture without light. Any error in HSE06's gap passes into these energies. This capture is at the level (+2/+1), 1.74 eV above the valence-band top and 1.14 eV below the conduction-band bottom. That isn't among the levels above, since the state at a charge of +2 misses being stable by 0.11 eV where it comes nearest. In that state, one O atom nearby moves 1.8 Å, and then has 2 O at 1.37 to 1.52 Å, while one other O atom moves 1.8 Å, and 6 atoms have between them formed 4 O–O bonds of 1.37 to 1.52 Å.", "These further numbers aren't settled. By r²SCAN's own states, at +4, +3, +2, +1, 0, −1, −2, −3, −4, −5 and −6, (+1/−4) lies 0.56 eV below the conduction-band bottom, and (+1/0) lies 0.15 eV inside the conduction band.", "The closed shell at a charge of +2 came out unstable beside a stable open one, from whose structure it wasn't started. So a lower form or spin of it may have been missed, and its energy and levels aren't settled. That charge may be the lowest in mid-gap, so the energy there isn't settled. With the Fermi level at the conduction-band bottom, Te on Mo's site and a distant vacancy of Te together cost 7.7 eV less, so there this vacancy may turn into such a pair. Whether a charge more negative than 0 is stable isn't known, since that turns on an energy that this method can't give.", "These numbers aren't settled, and are only for information. The charges that came out stable are +4, +1 and −4. With the Fermi level at the valence-band top, the formation energy came out at 3.42 eV at a charge of +2, 8.02 eV or less at 0, 9.96 eV at −1, 12.45 eV at −2, 14.46 eV at −3, 19.93 eV at −5 and 23.41 eV at −6. A bound isn't a run's energy, but that of the next charge with a weakly bound carrier added. Counted from the valence-band top, the runs put the level (+4/+1) at 1.85 eV and the level (+1/−4) at 2.32 eV. In mid-gap the formation energy came out at 5.35 eV.", "With the Fermi level less than 0.10 eV above the valence-band top its energy is below zero, so it would form until it had pushed the Fermi level back. No growth is in equilibrium with so unstable a crystal. Its own atoms' chemical potentials are on average 0.06 eV higher than those that are used, and one element's may be many times that, which would shift the formation energies, but not the levels.", "The size correction reaches 1.6 eV, so the energy at a charge of −4 is less sure. Each charge's spin was chosen at a k-point that splits degenerate levels, and in PBEsol unless another came close there, so a higher one may be the true one. Only the nearest neighbours are listed, so longer bonds may be left out. In such a compound of Mo, HSE06's gap may be too wide as well as too narrow, and the levels' depths err with it. The edges' error also passes into the formation energies of charged states, and of those with a shallow or localised carrier."], "on_the_method": {"known_error": "This sort of defect wasn't checked systematically, but donors' levels deeper than 0.1 eV were 0.4 eV from measured ones on average, and anion vacancies' 0.6 eV; formation energies were 0.5 eV off for Schottky and Frenkel pairs, nearly all in halides, and a like calculation of neutral oxygen vacancies was 0.8 eV off."}}, "run_times": {"this_property": ["Our DFT code, r²SCAN single point (8 atoms, 98 k-points): 6 s on 4 vCPUs (Intel Xeon).", "Our DFT code, HSE06 single point with band energies (8 atoms, 98 k-points, bands at 3 k-points): 28 s on 16 vCPUs (Intel Xeon).", "Our DFT code, r²SCAN single point with band energies (8 atoms, 6×6×6 k-mesh, bands at 4 k-points): 7 s on 4 vCPUs (Intel Xeon).", "Our DFT code, r²SCAN DFPT Γ-point phonons, permittivity and Born charges with their ground state (8 atoms, 162 k-points, further k-points of its own for the field's response): 69 s on 16 vCPUs (Intel Xeon).", "pydefect, finite-size charge corrections, 100 runs: 1 to 4 s each on 4 vCPUs, summing to 3.9 min.", "Its runs, timed or not, include those on the perfect crystal, and any on an element, but not those behind its hull of competing phases."]}}